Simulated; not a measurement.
{"formula": "Ba2ScInSe5", "space_group": "Cmc2_1", "property": "electric field gradients and quadrupole couplings", "method": {"name": "r²SCAN+rVV10", "program": "dft", "known_error": "In our tests on 74 crystals, 83 quadrupole couplings of various elements lay typically 10% from the measured ones, and within 25% four times in five, though small ones can be far off."}, "notes": ["The gradients are for atoms at rest. Vzz is the tensor's principal value of largest size. A coupling is the size of eQVzz/h, for the isotope's tabulated quadrupole moment Q (Stone, IAEA, INDC(NDS)-0833, 2021). A site's number counts its element's sites in the structure's order.", "Spin–orbit coupling is left out, which can move the gradients at and beside In. In our tests it moved some heavy elements' by next to nothing, and Bi's in Bi₂Se₃ by over half.", "The remaining notes are on the crystal's structure and ground state.", "The gap in r²SCAN+rVV10 is typically 20 to 30% too narrow, by our tests."], "caution": "Some of these results are doubtful; see the notes after them.", "values": {"sites": {"Ba1": {"Vzz_1e21_V_per_m2": -7.71, "asymmetry": 0.29, "isotope": "137Ba", "quadrupole_coupling_size_MHz": 44.0, "highest_NQR_line_MHz": 22.3}, "Ba2": {"Vzz_1e21_V_per_m2": 2.58, "asymmetry": 0.49, "isotope": "137Ba", "quadrupole_coupling_size_MHz": 14.7, "highest_NQR_line_MHz": 7.65}, "Sc": {"Vzz_1e21_V_per_m2": 1.23, "asymmetry": 0.13, "isotope": "45Sc", "quadrupole_coupling_size_MHz": 6.55, "highest_NQR_line_MHz": 1.4}, "In": {"Vzz_1e21_V_per_m2": 10.0, "asymmetry": 0.81, "Vzz_axis": "towards a neighbouring Se", "isotope": "115In", "quadrupole_coupling_size_MHz": 187, "highest_NQR_line_MHz": 29.5}, "Se1": {"Vzz_1e21_V_per_m2": -17.3, "asymmetry": 0.88}, "Se2": {"Vzz_1e21_V_per_m2": -6.08, "asymmetry": 0.99}, "Se3": {"Vzz_1e21_V_per_m2": 9.3, "asymmetry": 0.71}, "Se4": {"Vzz_1e21_V_per_m2": -3.62, "asymmetry": 0.41}, "Se5": {"Vzz_1e21_V_per_m2": 26.7, "asymmetry": 0.08}}}, "structure": {"cell": {"a": 4.192, "b": 18.625, "c": 13.234}, "sites": [["Ba", "4a", 0, 0.1187, 0], ["Ba", "4a", 0, 0.1349, 0.3726], ["Sc", "4a", 0, 0.2126, 0.665], ["In", "4a", 0, 0.4458, 0.2442], ["Se", "4a", 0, 0.0541, 0.629], ["Se", "4a", 0, 0.2908, 0.0343], ["Se", "4a", 0, 0.3096, 0.3084], ["Se", "4a", 0, 0.3511, 0.683], ["Se", "4a", 0, 0.4952, 0.9155]], "relaxed_in": "r²SCAN+rVV10", "starting_structure": "a calculated one from the Alexandria database"}, "ground_state": {"method": "r²SCAN+rVV10", "program": "dft", "energy_above_hull_meV_per_atom": 2, "magnetic_order": "none"}, "notes_on_the_results": {"notes": ["By Löwdin's projections, In's p orbital along the axis of Vzz holds 0.51 electrons, and the two across it 0.57 each on average. These counts move charge from anions to cations, so they compare only between sites with like neighbours, and to about 0.03 electron. In our tests an imbalance of under 0.2 electron followed the gradient poorly.", "Where the asymmetry is near 1, Vzz's sign and axis say little."]}, "run_times": {"this_property": ["r²SCAN+rVV10 single point with electric field gradients (18 atoms, 80 k-points): 28 s on 16 vCPUs (AMD EPYC).", "r²SCAN+rVV10 single point (18 atoms, 80 k-points): 38 s on 16 vCPUs (AMD EPYC).", "Together these used 18 vCPU-minutes."]}}